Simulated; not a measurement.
{"formula": "Ta4Nb2Sn3C3", "space_group": "C2/c", "property": "Mössbauer parameters", "of": {"nucleus": "119Sn"}, "method": {"name": "r²SCAN", "program": "dft", "known_error": "In our tests its isomer shifts missed 27 measured ones by 0.12 mm/s on average, and its splittings were typically a quarter off, and too large for tin(II)."}, "notes": ["The parameters are for atoms at rest. Velocities are for the γ ray of 23.87 keV. The splitting has the sign of eQVzz, for the excited level's tabulated quadrupole moment Q of −132 mb (Stone, IAEA, INDC(NDS)-0833, 2021). A site's number counts its element's sites in the structure's order.", "The isomer shift is against CaSnO₃ or SnO₂, from the density at the nucleus by a straight line that is fitted to the measured shifts of 27 sites. How well it ranks similar crystals hasn't been tested.", "Spin–orbit coupling is left out, which can move the gradients at and beside Ta and Sn. In our tests it moved some heavy elements' by next to nothing, and Bi's in Bi₂Se₃ by over half.", "The remaining notes are on the crystal's structure and ground state.", "r²SCAN puts grey tin, the reference for Sn, about 0.1 eV per atom too far below white tin, the metal (against the real difference in Mehl et al., arXiv:2010.07168). So a metal's formation energy can be about 0.1 eV too high for each Sn atom, as our fit to measured intermetallics also finds, with a wide scatter. That changes its energy above the hull only where elemental Sn is a competing phase."], "values": {"sites": {"Sn1": {"isomer_shift_mm_per_s": 1.93, "quadrupole_splitting_mm_per_s": 1.96, "Vzz_1e21_V_per_m2": -23.7, "asymmetry": 0.05, "Vzz_axis": "at 40° to its shortest bond (to Nb)"}, "Sn2": {"isomer_shift_mm_per_s": 1.91, "quadrupole_splitting_mm_per_s": 1.94, "Vzz_1e21_V_per_m2": -23.4, "asymmetry": 0.05, "Vzz_axis": "at 39° to its shortest bond (to Nb)"}}, "mean_isomer_shift_mm_per_s": 1.91}, "structure": {"cell": {"a": 9.776, "b": 5.646, "c": 14.08, "beta": 103.37}, "sites": [["Ta", "8f", 0.1105, 0.088, 0.0819], ["Ta", "8f", 0.2251, 0.0809, 0.418], ["Nb", "8f", 0.0529, 0.4191, 0.9162], ["Sn", "4e", 0, 0.9181, 0.25], ["Sn", "8f", 0.1677, 0.4158, 0.2509], ["C", "4c", 0.25, 0.25, 0], ["C", "8f", 0.0856, 0.2436, 0.5]], "relaxed_in": "r²SCAN", "starting_structure": "a calculated one from the Open Quantum Materials Database"}, "ground_state": {"method": "r²SCAN", "program": "dft", "energy_above_hull_meV_per_atom": 90, "magnetic_order": "none"}, "notes_on_the_results": {"notes": ["By Löwdin's projections, Sn1's valence shell holds 1.38 s and 2.82 p electrons, of which the p orbital along the axis of Vzz holds 1.16 electrons, and the two across it 0.83 each on average; Sn2's valence shell holds 1.37 s and 2.83 p electrons, of which the p orbital along the axis of Vzz holds 1.15 electrons, and the two across it 0.84 each on average. These counts move charge from anions to cations, so they compare only between sites with like neighbours, and to about 0.03 electron. In our tests such counts followed large changes of a gradient, but not always those of about 10%. In a few test crystals an s electron was worth about +3.6 mm/s of shift, and a p electron −0.4."]}, "run_times": {"this_property": ["r²SCAN single point with electric field gradients, 2 runs (24 atoms): 25 s (243 k-points) and 32 s (484 k-points) on 16 vCPUs (Intel Xeon).", "r²SCAN single point (24 atoms, 243 k-points): 49 s on 16 vCPUs (Intel Xeon).", "Together these used 28 vCPU-minutes."]}}